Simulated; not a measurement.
{"formula": "Y2RhPd", "space_group": "Fm-3m", "property": "optical response and colour of a metal", "method": {"name": "r²SCAN", "program": "dft", "known_error": "In our tests on 21 metals, its reflectance near 633 nm missed the measured one by 4 percentage points in the median, but by 19 to 28 in copper, TiN and AuAl₂, and in an earlier test by 38 in VN."}, "notes": ["The spectrum is that of independent particles, without local fields or spin–orbit coupling. The free electrons' damping isn't calculated, but taken as 0.1 eV. The transitions between bands are smeared by 0.1 eV, and their lifetimes, which would smooth peaks and dips, are left out.", "A reflectance is a flat surface's at normal incidence, and the colour is that of its mirror reflection in daylight. They and ε are means over polarisations. The film is free-standing and has that mean ε, and the sunlight is AM1.5G. The sphere is far smaller than the wavelength, and a value for a range is a mean over photon energy.", "The lowest plasmon is taken as the first energy at which ε₁ rises through zero with an ε₂ under 2, or under 5 if that zero is sharp. The strongest peak of energy loss can lie far higher. Over 8 eV ε₁ often grazes zero, so the plasmon can be many eV wide, and another zero could have counted. Its energy hasn't been tested against measurement."], "structure": {"cell": {"a": 6.913}, "sites": [["Y", "8c", 0.25, 0.25, 0.25], ["Rh", "4a", 0, 0, 0], ["Pd", "4b", 0.5, 0.5, 0.5]], "relaxed_in": "r²SCAN", "starting_structure": "a calculated one from the Alexandria database"}, "values": {"unscreened_plasma_energy_of_free_electrons_eV": 5.71, "lowest_plasmon_eV": 10.34, "interband_onset_eV": null, "reflectance_percent": {"450 nm": 36, "550 nm": 45, "633 nm": 54, "650 nm": 55}, "permittivity_at_633_nm": {"ε1": -4.7, "ε2": 10}, "interband_ε2": {"0.5 eV": 24, "0.75 eV": 33, "1 eV": 27, "1.25 eV": 17, "1.5 eV": 13, "2 eV": 9.5, "3 eV": 8.2, "5 eV": 10}, "plasmonic_quality_−ε1/ε2_at_633_nm": 0.46, "colour_CIELAB": {"L*": 74, "a*": 3, "b*": 11, "C*": 11}, "sunlight_absorbed_by_an_opaque_piece_percent": 40, "daylight_through_a_10_nm_film_percent": 42, "absorption_of_a_small_sphere_in_water_um2_per_um3": {"400 to 700 nm": 26, "700 to 1350 nm": 6.7}, "mean_interband_ε2_from_800_to_2500_nm": 23}, "ground_state": {"method": "r²SCAN", "program": "dft", "energy_above_hull_meV_per_atom": 17, "magnetic_order": "none"}, "notes_on_the_results": {"notes": ["The mean ε₁ first rises through zero at 2.65 eV, but with an ε₂ of 7.8 that is too damped to count as a plasmon. The lowest zero that is sharp, or has little loss, is the plasmon at 10.34 eV.", "Up to 8 eV, the mean ε₂ of the transitions between bands has local peaks of 34 at 0.8 eV and 11 at 4.8 eV. It is already over 1 at 0.3 eV, the lowest energy that is looked at, so no onset is given. A clear window, in which it stays under 1 just above the plasmon, is looked for only where the plasmon lies under 5 eV.", "The absorption of a small sphere of it in water has no strong, clear peak between 0.5 and 5 eV. The sphere's plasmon needs ε₁ near −3.5 and a small ε₂."]}, "run_times": {"this_property": ["r²SCAN single point with independent-particle optics (4 atoms, 9×9×9 k-mesh, 75 bands, k·p interpolation between the k-points): 20 s on 4 vCPUs (AMD EPYC)."]}}